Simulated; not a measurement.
{"reaction": "SnF4(NHMe2) → SnF4 + HNMe2", "what": "Loss of NHMe2 from (dimethylamine)tetrafluorotin as a neutral molecule, in the gas", "ligands": {"NHMe2": "dimethylamine"}, "about": "Each species is calculated as one uncharged molecule in vacuum, in its lowest form found, whatever its form in a real solid, liquid or vapour. Molecules are chosen to fill series, and some have never been made.", "series": ["Loss of NHMe2 from MF4(NHMe2) as a neutral molecule, in the gas", "Loss of L from SnF4L as a neutral molecule, in the gas"], "method": {"program": "The DFT code, in Gaussian basis sets, with all electrons and scalar relativity (X2C).", "structures": "Shapes, conformers and spins were searched with the learned potential OrbMol-v2. The lowest few of each spin were then relaxed in PBE0-D3(BJ), which also gave the harmonic vibrations. That used x2c-TZVPPall on C and H, and the energies' basis on other atoms.", "energies": "Single points on those structures, each with a search for lower electronic states, in x2c-TZVPPall (quadruple zeta from K on) with added diffuse functions, and with no counterpoise correction. Open shells are unrestricted, and so is a singlet where that lowers it. Each species has the spin that is lowest in ωB97M-V, which is the main method. ωB97M(2) is a double hybrid.", "CCSD(T)": "On restricted Hartree–Fock orbitals, in x2c-TZVPPall, plus MP2's change on going to x2c-QZVPPall with added diffuse functions. Hf to Hg instead have cc-pwCVTZ-PP and cc-pwCVQZ-PP, with core potentials. The valence is correlated, with any shells just under it, and the rest is frozen. It isn't extrapolated to a complete basis.", "thermal_terms": "An ideal gas at 1 bar, of rigid rotors with PBE0-D3(BJ)'s unscaled harmonic vibrations. The entropy of modes under about 100 cm⁻¹ is damped by Grimme's formula. Only one conformer counts, so entropies and free energies of floppy molecules are rough. All the methods share these terms, and the spin–orbit shift.", "charges_and_bond_orders": "Intrinsic charges and spin populations come from the DFT code's own form of intrinsic atomic orbitals, and bond orders are Wiberg–Mayer indices in similar orbitals.", "spin_orbit_coupling": "Its shift is that of self-consistent two-component PBE0, in a triple-zeta basis with spin–orbit core potentials on heavy atoms. A light degenerate radical has its first-order lowering instead, and a free F, Cl or Br atom has its hydride's shift plus that lowering (an atom's from the DFT code's built-in PBE atom)."}, "check_against_measurements": "This reaction counts as unchecked, as the check had too few cases like it. On 25 measured binding enthalpies of neutral ligands (mostly CO on transition metals, and amines and ethers on group 13), ωB97M-V is off by a mean of 13 kJ/mol (12%), and misses the marks that were set beforehand.", "check_of_the_search": "Of 139 random reactions that were searched again, with 2.5 times the effort and other random starts, 0 of 263 species and 2 of 32 saddles came out over 4 kJ/mol lower. The largest fall in a barrier was 41 kJ/mol (13%). The reaction enthalpies moved by a mean of 0.1 kJ/mol (0.04%). That leaves out 1 whose repeat hadn't ended.", "products_less_reactants": {"enthalpy_at_298_K_kJ_per_mol": {"ωB97M-V": 138.9, "PBE0-D3(BJ)": 134.5, "r²SCAN-D4": 143.0, "ωB97M(2)": 139.9, "CCSD(T)": 141.5}, "agreement": "The 5 values agree on its sign. They span 9 kJ/mol, or 6% of ωB97M-V's.", "its_parts_kJ_per_mol": {"ωB97M-V electronic energy": 148.7, "spin–orbit shift": 0.0, "PBE0-D3(BJ) zero-point energy": -10.8, "heating to 298 K": 1.0}, "PBE0-D3(BJ)_entropy_at_298_K_J_per_mol_K": 161, "ωB97M-V_Gibbs_energy_at_1_bar_kJ_per_mol": {"298 K": 91, "500 K": 57, "700 K": 24}, "D3(BJ)_dispersion's_part_of_PBE0's_value_kJ_per_mol": 14.0}, "the_broken_bond_in_PBE0-D3(BJ)": {"ligand": "NHMe2", "distances_Å": {"Sn–N": 2.25}, "bond_order": 0.41, "relaxed_force_constant_N_per_m": 119, "ligand's_intrinsic_charge_e": 0.3, "ligand's_Bader_charge_e": 0.21, "electronic_energy_to_part_the_unrelaxed_fragments_kJ_per_mol": 196, "their_relaxation_afterwards_kJ_per_mol": {"the rest": -47, "the ligand": -4}}, "ceilings_on_the_rate": {"method": "A rough ceiling, as no path was searched: the equilibrium constant, times the rate at which the two products would rejoin if every collision of hard spheres 5 Å across did so, and at most kT/h. A barrier to rejoining, a change of spin or the need to line up makes the real rate lower, perhaps by powers of ten. It's the forward rate alone, in the high-pressure limit, so a small molecule at a reactor's pressure can be far slower, and a surface far faster. The rates aren't checked against measurements, and an error of 10 kJ/mol changes one 8-fold at 300 °C. The methods share their entropies, whose error can be tenfold too, and isn't in the spread.", "200 °C": {"log10_of_the_rate_per_s": {"ωB97M-V": 3.0, "PBE0-D3(BJ)": 3.5, "r²SCAN-D4": 2.5, "ωB97M(2)": 2.9, "CCSD(T)": 2.7}, "spread_across_methods_in_powers_of_ten": 0.9, "in_ωB97M-V": {"set_by": "the products' parting", "ΔH_kJ_per_mol": 137, "log10_of_the_prefactor_of_exp(−ΔH/RT)_per_s": 18.1}}, "300 °C": {"log10_of_the_rate_per_s": {"ωB97M-V": 5.7, "PBE0-D3(BJ)": 6.1, "r²SCAN-D4": 5.3, "ωB97M(2)": 5.6, "CCSD(T)": 5.4}, "spread_across_methods_in_powers_of_ten": 0.8, "in_ωB97M-V": {"set_by": "the products' parting", "ΔH_kJ_per_mol": 135, "log10_of_the_prefactor_of_exp(−ΔH/RT)_per_s": 18.0}}, "400 °C": {"log10_of_the_rate_per_s": {"ωB97M-V": 7.5, "PBE0-D3(BJ)": 7.8, "r²SCAN-D4": 7.2, "ωB97M(2)": 7.4, "CCSD(T)": 7.3}, "spread_across_methods_in_powers_of_ten": 0.7, "in_ωB97M-V": {"set_by": "the products' parting", "ΔH_kJ_per_mol": 134, "log10_of_the_prefactor_of_exp(−ΔH/RT)_per_s": 17.9}}}, "species": [{"species": "SnF4(NHMe2)", "name": "(dimethylamine)tetrafluorotin", "formula": "C2H7F4NSn", "spin": "singlet", "starts_relaxed": {"by the learned potential": 40, "by DFT, until clearly higher": 2}, "in_PBE0-D3(BJ)": {"bonds_to_the_centre": [{"ligand": "F", "count": 3, "distances_Å": {"Sn–F": 1.916}, "bond_order": 0.57, "relaxed_force_constant_N_per_m": 353, "ligand's_intrinsic_charge_e": -0.61}, {"ligand": "F", "count": 1, "distances_Å": {"Sn–F": 1.897}, "bond_order": 0.63, "relaxed_force_constant_N_per_m": 399, "ligand's_intrinsic_charge_e": -0.58}, {"ligand": "NHMe2", "count": 1, "distances_Å": {"Sn–N": 2.25}, "bond_order": 0.41, "relaxed_force_constant_N_per_m": 119, "ligand's_intrinsic_charge_e": 0.3}], "angles_degrees": {"F–Sn–F": [96, 97, 116, 120], "F–Sn–N": [83, 180]}, "centre's_charge_e": {"intrinsic": 2.11, "Bader": 2.69}, "dipole_moment_D": 7.21, "highest_filled_level_eV": -9.63, "orbital_gap_eV": 7.75, "zero_point_energy_kJ_per_mol": 274.9, "entropy_at_298_K_J_per_mol_K": 435, "strongest_harmonic_infrared_bands_[cm⁻¹,km/mol]": [[238, 85], [630, 204], [647, 98], [1051, 45], [3059, 52]], "atoms_Å": "Sn 0.000 0.000 0.000; F -0.971 0.292 -1.625; F 0.210 1.431 1.257; F 1.742 0.115 -0.741; F 0.110 -1.815 0.603; C -2.838 1.113 0.649; N -2.067 -0.118 0.882; C -2.043 -0.490 2.306; H -2.873 1.318 -0.419; H -3.852 1.007 1.041; H -2.339 1.936 1.158; H -2.496 -0.873 0.357; H -1.513 -1.432 2.422; H -3.061 -0.584 2.691; H -1.520 0.289 2.858"}}, {"species": "SnF4", "name": "tin tetrafluoride", "formula": "F4Sn", "spin": "singlet", "starts_relaxed": {"by the learned potential": 16, "by DFT, until clearly higher": 3}, "in_PBE0-D3(BJ)": {"bonds_to_the_centre": [{"ligand": "F", "count": 4, "distances_Å": {"Sn–F": 1.878}, "bond_order": 0.66, "relaxed_force_constant_N_per_m": 445, "ligand's_intrinsic_charge_e": -0.56}], "angles_degrees": {"F–Sn–F": [109, 110]}, "centre's_charge_e": {"intrinsic": 2.25, "Bader": 2.73}, "dipole_moment_D": 0.01, "highest_filled_level_eV": -12.44, "orbital_gap_eV": 8.8, "zero_point_energy_kJ_per_mol": 21.2, "entropy_at_298_K_J_per_mol_K": 325, "strongest_harmonic_infrared_bands_[cm⁻¹,km/mol]": [[183, 129], [686, 277]], "atoms_Å": "Sn 0.000 0.000 0.000; F -1.340 -0.125 -1.311; F -0.674 0.909 1.499; F 1.472 0.939 -0.695; F 0.541 -1.726 0.506"}}, {"species": "HNMe2", "name": "dimethylamine", "formula": "C2H7N", "smiles": "CNC", "spin": "singlet"}], "run_times": ["search over shapes, conformers and spins, with the learned potential OrbMol-v2, 3 runs (5 to 15 atoms): 16 to 89 s each on 4 vCPUs (AMD EPYC).", "PBE0-D3(BJ) relaxations and vibrations, in the DFT code (15 atoms): 214 s on 8 vCPUs (AMD EPYC).", "single points in four functionals, with PBE0's charges and bond orders, in the DFT code (15 atoms): 102 s on 8 vCPUs (AMD EPYC).", "PBE0-D3(BJ) relaxations and vibrations, in the DFT code, 2 runs (5 to 10 atoms): 17 to 173 s each on 4 vCPUs (AMD EPYC).", "single points in four functionals, with PBE0's charges and bond orders, in the DFT code, 2 runs (5 to 10 atoms): 28 to 57 s each on 4 vCPUs (AMD EPYC).", "PBE0 single points without and with spin–orbit coupling, in the DFT code, 3 runs (5 to 15 atoms): 4 to 17 s each on 4 vCPUs (AMD EPYC).", "CCSD(T) in a triple-zeta basis, and MP2 in a quadruple-zeta one, in the DFT code (15 atoms): 317 s on 16 vCPUs (AMD EPYC).", "CCSD(T) in a triple-zeta basis, and MP2 in a quadruple-zeta one, in the DFT code, 2 runs (5 to 10 atoms): 11 to 23 s each on 8 vCPUs (AMD EPYC).", "PBE0-D3(BJ) single points of the two unrelaxed fragments, in the DFT code (5 atoms): 9 s on 4 vCPUs (AMD EPYC)."]}